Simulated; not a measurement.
{"formula": "IrPTe", "space_group": "Pbca", "property": "point defect", "of": {"defect": "As on P's site"}, "method": {"name": "r²SCAN supercell at one k-point, searched from several starting structures in PBEsol, corrected for its size, and set against HSE06's band edges", "program": "VASP 6.6.1, with our DFT code for the band edges and the permittivity, and pydefect 0.10.1 for the correction"}, "notes": ["Charges from +2 to −2 were calculated, in a supercell of 96 atoms whose images lie 12.2 Å apart. There, at one mean-value k-point, away from Γ, VASP relaxed 15 defect structures with PBEsol, and then, with r²SCAN, the best at each charge that the defect held. A relaxation stops, often at its first step in the second functional, once it is predicted to gain under 4 meV more in the first or 8 meV in the second, and that gain is counted. One that runs out of steps may have up to 50 meV left. The size correction (after Kumagai and Oba) uses a static permittivity of 20 to 24 by axis.", "An electron that might trap itself beside it wasn't sought. Only the nearest neighbours are listed, so longer bonds may be left out.", "The remaining notes are on the crystal's structure and ground state.", "A real form can lie above another if it is made at high pressure or temperature. DFT can also misrank two forms, as r²SCAN puts rutile above anatase, and hcp Co above bcc."], "caution": "Some of these results are doubtful; see the notes after them.", "structure": {"cell": {"a": 6.069, "b": 6.089, "c": 12.305}, "sites": [["Ir", "8c", 0.0209, 0.174, 0.1418], ["P", "8c", 0.123, 0.5455, 0.1898], ["Te", "8c", 0.1197, 0.2112, 0.9271]], "relaxed_in": "r²SCAN", "starting_structure": "a calculated one from the Materials Project"}, "values": {"host_band_gap_eV": 1.53, "stable_charges": [0], "transition_levels": [], "formation_energy_with_fermi_level_at_valence_band_top_eV": {"0": 0.03}, "formation_energy_with_fermi_level_in_mid_gap_eV": 0.03, "growth_for_these_energies": {"favours_the_defect": "most", "chemical_potentials_from_elements_at_0_K_eV": {"As": -0.64, "P": -0.89}, "in_equilibrium_with": ["the phases into which the crystal would decompose, in its place", "solid IrP₂ from the Materials Project", "solid IrTe₂ from the Materials Project", "solid IrAsTe from the Materials Project"]}}, "ground_state": {"method": "r²SCAN", "program": "our DFT code", "energy_above_hull_meV_per_atom": 36, "magnetic_order": "none"}, "notes_on_the_results": {"notes": ["Aligned by the mean electrostatic potential, HSE06's valence-band top lies 0.38 eV below r²SCAN's, and its conduction-band bottom 0.10 eV above r²SCAN's, whose gap is 1.05 eV with the supercell's settings. These values leave out spin–orbit coupling, which hardly changes the ground state's gap. Unless it is said below, a deep level stays put while those edges move, so its depth changes by that edge's shift.", "The defect is neutral at every Fermi level, with no level in the gap.", "At a charge of 0, it has 3 Ir at 2.44 to 2.48 Å and 1 Te at 2.60 Å, where P had 3 Ir at 2.37 to 2.42 Å and 1 Te at 2.54 Å.", "These energies put the crystal 36 meV per atom above its competing phases of other formulas, so it is taken as level with them, which narrows the chemical potentials' range or fixes them.", "The remaining notes are on the crystal's structure and ground state.", "Another structure of this formula, one built by analogy with a form of IrAsTe, in space group P2_13, lies 28 meV per atom below the crystal.", "Without spin–orbit coupling, a narrow gap in r²SCAN of a compound of Sb, Te, Hg or Tl can be too wide as well as too narrow."], "on_the_method": {"known_error": "This sort of defect wasn't checked systematically, but donors' levels deeper than 0.1 eV were 0.4 eV from measured ones on average, and anion vacancies' 0.6 eV; formation energies were 0.5 eV off for Schottky and Frenkel pairs, nearly all in halides, and a like calculation of neutral oxygen vacancies was 0.8 eV off."}}, "run_times": {"this_property": ["Our DFT code, r²SCAN single point (24 atoms, 24 k-points): 15 s on 4 vCPUs (AMD EPYC).", "Our DFT code, HSE06 single point with band energies (24 atoms, 75 k-points, bands at 4 k-points): 6.2 min on 32 vCPUs (AMD EPYC).", "Our DFT code, r²SCAN single point with band energies (24 atoms, 75 k-points, bands at 4 k-points): 10 s on 16 vCPUs (AMD EPYC).", "Our DFT code, r²SCAN DFPT Γ-point phonons, permittivity and Born charges with their ground state (24 atoms, 48 k-points, further k-points of its own for the field's response): 3.3 min on 16 vCPUs (AMD EPYC).", "pydefect, finite-size charge corrections, 12 runs: 2 s each on 4 vCPUs (Intel Xeon), summing to 24 s.", "Its runs, timed or not, include those on the perfect crystal, and any on an element, but not those behind its hull of competing phases."]}}